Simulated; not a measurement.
{"formula": "Sr2LaGaO5", "space_group": "Fmmm", "property": "point defect", "of": {"defect": "Sr vacancy", "site": ["Sr", "8f", 0.25, 0.25, 0.25]}, "method": {"name": "HSE06 supercell at one k-point, with the atoms held where r²SCAN left them after a search in PBEsol, and corrected for its size", "program": "VASP 6.6.1, with our DFT code for the band gap and the permittivities, and pydefect 0.10.1 for the correction", "known_error": "This sort of defect wasn't checked systematically, but donors' levels deeper than 0.1 eV were 0.3 eV from measured ones on average, and anion vacancies' 0.5 eV; it binds localised holes less deeply than our study in r²SCAN, by up to 2 eV in the widest gaps."}, "notes": ["At a charge of 0 or above, the vacancy's holes can bond the anions around it in many ways. So further starting structures brought those anions together, or moved one towards the empty site. The most promising new structures, if any, were also relaxed in r²SCAN, and count where it finds them clearly lower. A still lower one isn't ruled out. Much of the conduction-band bottom lies on La, whose 4f levels r²SCAN misplaces, so the defect's levels are less sure than usual.", "Only the nearest neighbours are listed, so longer bonds may be left out.", "The remaining notes are on the crystal's structure and ground state.", "The gap in r²SCAN is typically 20 to 30% too narrow, by our tests."], "caution": "Some of these results are doubtful; see the notes after them.", "structure": {"cell": {"a": 9.583, "b": 9.702, "c": 11.353}, "sites": [["Sr", "8f", 0.25, 0.25, 0.25], ["Sr", "8g", 0.1734, 0, 0], ["La", "8h", 0, 0.3208, 0], ["Ga", "8i", 0, 0, 0.2486], ["O", "8e", 0.25, 0.25, 0], ["O", "16m", 0, 0.1474, 0.1463], ["O", "16n", 0.1429, 0, 0.356]], "relaxed_in": "r²SCAN", "starting_structure": "a calculated one from the Materials Project"}, "values": {"host_band_gap_eV": 4.99, "stable_charges": null, "transition_levels": [{"charges": "+2/0", "above_valence_band_eV": null, "below_conduction_band_eV": null}, {"charges": "0/-1", "above_valence_band_eV": 0.55, "below_conduction_band_eV": 4.44}, {"charges": "-1/-2", "above_valence_band_eV": 0.67, "below_conduction_band_eV": 4.32}]}, "ground_state": {"method": "r²SCAN", "program": "our DFT code", "energy_above_hull_meV_per_atom": 4, "magnetic_order": "none"}, "notes_on_the_results": {"notes": ["Charges from +2 to −2 were calculated, in a supercell of 72 atoms whose images lie 9.7 Å apart. There, at one mean-value k-point, away from Γ, VASP relaxed 30 defect structures with PBEsol, and then, with r²SCAN, the best at each charge that the defect held. A relaxation stops, often at its first step in the second functional, once it is predicted to gain under 4 meV more in the first or 8 meV in the second, and that gain is counted. One that runs out of steps may have up to 50 meV left. The size correction (after Kumagai and Oba) uses a static permittivity of 36 to 53 by axis. Of two sites it is on the one that is lowest at a charge of −2, by 0.47 eV in PBEsol. Its other charges were started only there, and on another site its levels may differ.", "VASP then ran HSE06 on four of the defect's structures and on the perfect cell, with the atoms held. Those are the states that were stable in r²SCAN or might become so, and the hybrid hasn't tested any other charge. The valence-band top is the perfect cell's highest level, moved by r²SCAN's step from its k-point to the true top, and the gap of 5.0 eV is HSE06's by our DFT code.", "As the Fermi level rises through the gap, the defect's charge seems to go from +2 to 0, then −1, then −2. (+2/0) isn't settled: at a charge of +1, its electron might trap itself in so polar a crystal, and no distortion that would trap it was calculated. Whatever that state's energy, the charges +2 and 0 cross 0.24 eV above the valence-band top and 4.75 eV below the conduction-band bottom. The charge of 0 may not be stable at all, since the state at a charge of +1 may lie lower. (0/−1) lies 0.55 eV above the valence-band top and 4.44 eV below the conduction-band bottom. (−1/−2) lies 0.67 eV above the valence-band top and 4.32 eV below the conduction-band bottom.", "Counting from the valence-band top, the study from r²SCAN's energies, in the same gap, has (+2/−1) unsettled at 0.09 eV; (−1/−2) at 0.91 eV. That study's energy at a charge of −1 isn't plain r²SCAN's, whose self-interaction tends to spread a carrier. The trapped hole's energy is taken from its orbital, as calculated in the same structure without that carrier.", "At a charge of −2, its 10 nearest O (at first 2.84 to 2.90 Å away) move about 0.2 Å outwards, and its 4 nearest Ga (at first 3.41 Å away) move about 0.05 Å inwards. At a charge of −1, with one unpaired electron and 86% of the atoms' spin on one O, its 10 nearest O (at first 2.84 to 2.90 Å away) move by up to 0.3 Å outwards and 0.1 Å inwards, and its 4 nearest Ga (at first 3.41 Å away) move about 0.05 Å inwards. At a charge of 0, one O atom nearby moves 1.5 Å towards the site, and then has 1 O at 1.51 Å. At a charge of +2, one O atom nearby moves 1.5 Å towards the site, and then has 1 O at 1.51 Å, while one other O atom moves 1.4 Å towards the site, and 4 atoms have between them formed 2 O–O bonds of 1.51 Å.", "At a charge of +2, HSE06 leaves a force of 0.9 eV/Å, net of any in the perfect cell, on an atom, so that state might gain up to some tenths of an eV by relaxing. With self-interaction taken out, the study in r²SCAN traps a hole 0.91 eV from the valence-band top, at a charge of −1. Methods can differ by half an eV or more on such a carrier, even on one structure.", "The study in r²SCAN has these doubts, which the hybrid hasn't tested. With the Fermi level at the conduction-band bottom, La on Sr's site and a distant vacancy of La together cost 2.4 eV less, so there this vacancy may turn into such a pair.", "The charge −1 is stable by only 0.06 eV, which is within this method's error, so it may not be stable at all. HSE06 often makes so wide a gap too narrow, by a few tenths of an eV or, in the widest, by over 2 eV, so levels may lie further from one edge or both than is given, and one just inside the true gap may be missed."]}, "run_times": {"this_property": ["Our DFT code, r²SCAN single point (18 atoms, 32 k-points): 14 s on 4 vCPUs (Intel Xeon).", "Our DFT code, HSE06 single point with band energies (18 atoms, 3×3×3 k-mesh, bands at 2 k-points): 72 s on 16 vCPUs (Intel Xeon).", "Our DFT code, r²SCAN single point with band energies (18 atoms, 75 k-points, bands at 4 k-points): 26 s on 4 vCPUs (Intel Xeon).", "Our DFT code, r²SCAN DFPT Γ-point phonons, permittivity and Born charges with their ground state (18 atoms, 32 k-points, further k-points of its own for the field's response): 35 s on 16 vCPUs (AMD EPYC).", "pydefect, finite-size charge corrections, 32 runs: 2 to 5 s each on 4 vCPUs, summing to 78 s.", "Its runs, timed or not, include those on the perfect crystal, and the semilocal search for the defect's structures."]}}